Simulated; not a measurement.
{"material": "amorphous SiO₂/largely crystalline HfO₂ with an oxide layer of 50% Hg and 50% Ta", "family": "dipole layers between amorphous silica and largely crystalline hafnia", "design": {"dopant": "Hg", "codopant": "Ta", "share": 50}, "added_cations_1e14_per_cm2": {"Hg": 3.63, "Ta": 3.63}, "method": "Learned potentials made this structure. NEP89 quenched the two films, and PET-MAD relaxed them, and then, with every mass set to 25 u, melted the middle of the stack at 5000 K, held it at 3200 K for 4.5 ps, cooled it to 1400 K in 9 ps and then to 100 K, and relaxed it. r²SCAN at 500 eV (PAW, Γ point, dipole correction) then relaxed it for up to 12 steps, towards 0.12 eV/Å. Atoms tagged 0 stayed where the potentials put them, and those tagged 2 moved as one body. The undoped stacks' and crystalline oxides' values were calculated beforehand in the DFT code, with the same PAW files. A threshold shift is the vacuum step of a blank, which is the same stack with a layer of HfO₂, less this stack's.", "check_against_measurements": "This method missed its check: for six elements, differences between mean shifts were 0.32 V off, where 0.25 was allowed and predicting no change gives 0.44. That supports a large change's direction, and not its size. The other quantities are unchecked. No measured shift was compared for Hg.", "limits": "There is no silicon channel, gate metal or fixed charge, and the layer was put at the interface by hand. The potentials have no explicit long-range electrostatics. PET-MAD's energies favour large dipoles more than r²SCAN's do, so it probably exaggerates differences between layers. The slab's free faces can set its gap. The melt's height is fixed by an assumed volume for each oxide, which the added thickness mostly repeats.", "note": "This is one small glass. Its step scatters from glass to glass by 0.6 to 1.2 V, depending on the layer, so only the mean of many is a prediction. A state's shares are as the DFT code divides it among the atoms, and another division would give other shares.", "zero_of_the_shifts": "The blank only adds HfO₂ to HfO₂, which should shift nothing, yet its vacuum step lies 0.26 ± 0.05 V from that of the stack with no layer, for an unknown cause. So the zero of these shifts is unsure by about that much, and those from the blank were mostly more negative than the measured ones.", "left_out_of_the_mean_because": "the gap was under 0.2 eV", "r2SCAN": {"vacuum_step_hafnia_less_silica_eV": -0.722, "slab_gap_eV": 0.038, "highest_filled_state_shares": {"O": 0.88, "Si": 0.0, "Hf": 0.02, "Ta": 0.02, "Hg": 0.09}, "lowest_empty_state_shares": {"O": 0.91, "Si": 0.0, "Hf": 0.03, "Ta": 0.0, "Hg": 0.05}, "threshold_shift_V": -1.101, "largest_force_left_eV_per_angstrom": 0.097, "dopants": {"Hg": {"effective_coordination_number": 5.18, "oxygen_bond_angstrom": 2.436, "share_of_its_oxygens_on_Si": 0.78, "share_of_its_oxygens_on_Hf": 0.17}, "Ta": {"effective_coordination_number": 5.26, "oxygen_bond_angstrom": 1.961, "share_of_its_oxygens_on_Si": 0.1, "share_of_its_oxygens_on_Hf": 0.76}}, "Si_O_Si_bridges": 45, "oxygens_on_one_Si": 6, "O_O_bonds": 0}, "structure_from_the_learned_potentials": {"cell_angstrom": [10.5, 10.5, 29.0], "elements": "O O Si O O O O O O Si Si Si Si O O Si O Si O O O Si Si O O Si O O Si O O O O Si O Si Si O O Si O O O O O O O O Si O O O Si O O O O Si Si Si Si O Si Si O O O O O Si O O Hf O O Hf O Hf Hf O O O Hf Hf O O Hf O Hf O Hf O O O Hf O Hf O O O O O Hf O O O O O O O O O O O O O O O O Hf O O Hf Hf O O O Hf O O Hf Hf O O O Hf O O Hf Hf O Hf Hf Hf O O O Ta O O O O Hg Hg O O Hg Ta O Ta O O O Hg Ta O", "tags": "1100100101001000111011101110101010011110011010010110010101100001001110102121212121212111222222121111122122221112111121111112112222112222122121221111111111111111111111", "positions_angstrom": [[0.316, 2.256, 12.782], [4.484, 8.555, 9.66], [0.344, 5.976, 5.975], [9.718, 9.804, 5.164], [4.616, 2.685, 10.526], [4.152, 6.838, 7.662], [7.251, 0.693, 5.048], [8.878, 4.029, 11.004], [0.529, 8.757, 7.282], [7.156, 10.327, 11.108], [0.458, 9.596, 8.655], [3.5, 6.407, 6.235], [5.552, 5.678, 11.467], [6.832, 5.11, 6.525], [0.654, 3.058, 7.707], [5.507, 4.121, 6.394], [6.984, 10.362, 9.505], [9.547, 8.436, 10.978], [8.043, 5.59, 8.963], [6.113, 8.684, 7.668], [1.233, 2.569, 10.19], [5.446, 3.62, 9.486], [8.401, 5.552, 10.565], [4.323, 5.068, 5.778], [0.405, 8.803, 11.805], [1.784, 9.494, 11.256], [5.24, 5.177, 9.94], [5.189, 3.599, 7.902], [0.327, 2.084, 8.968], [5.562, 2.706, 5.522], [4.986, 4.489, 12.388], [8.28, 10.356, 7.251], [7.681, 1.364, 11.485], [6.818, 10.139, 7.935], [4.544, 0.043, 5.132], [1.521, 2.113, 11.734], [4.344, 3.007, 12.143], [5.718, 9.76, 11.666], [9.668, 9.074, 9.48], [5.759, 1.071, 5.685], [3.595, 9.379, 7.282], [4.98, 7.141, 11.814], [6.96, 3.085, 9.624], [9.48, 6.137, 6.905], [2.724, 3.068, 12.226], [8.721, 3.647, 7.256], [3.735, 7.748, 5.273], [1.726, 9.28, 9.637], [0.486, 8.895, 5.648], [9.313, 1.949, 9.511], [9.409, 6.806, 10.886], [1.92, 6.02, 6.453], [4.563, 8.34, 8.086], [8.866, 3.338, 17.773], [1.916, 9.595, 5.204], [7.152, 5.855, 11.535], [0.292, 7.362, 5.079], [4.624, 8.615, 11.261], [8.661, 4.132, 16.334], [8.717, 0.44, 5.78], [3.476, 9.358, 5.654], [0.119, 4.393, 5.496], [10.071, 3.192, 6.491], [8.214, 2.598, 10.493], [9.642, 1.796, 5.778], [0.574, 0.648, 8.278], [3.139, 8.858, 11.865], [1.896, 0.547, 11.612], [4.92, 1.995, 13.236], [8.234, 5.179, 7.392], [8.253, 9.212, 11.6], [5.866, 0.78, 7.281], [6.623, 5.914, 22.425], [3.02, 3.301, 20.165], [4.874, 7.028, 22.134], [1.966, 10.24, 16.424], [6.622, 4.542, 23.897], [4.973, 4.212, 19.822], [1.376, 3.251, 23.525], [3.32, 5.9, 16.716], [3.125, 4.542, 23.896], [6.592, 0.381, 20.329], [8.374, 8.501, 23.521], [4.498, 1.445, 15.175], [1.377, 9.756, 21.938], [2.995, 8.372, 20.125], [8.444, 4.447, 19.771], [8.303, 0.714, 18.374], [3.123, 5.914, 22.423], [3.123, 9.792, 23.897], [10.124, 0.668, 22.421], [10.124, 4.544, 23.898], [3.124, 2.101, 23.952], [6.624, 7.351, 23.95], [1.286, 9.443, 19.788], [1.375, 4.506, 21.941], [0.795, 2.356, 14.731], [10.128, 5.593, 20.382], [3.468, 9.683, 15.17], [5.356, 5.254, 18.136], [6.229, 1.694, 16.656], [8.372, 4.506, 21.942], [8.374, 3.25, 23.525], [1.279, 5.812, 18.218], [10.124, 2.103, 23.949], [3.123, 7.35, 23.948], [4.874, 1.779, 22.135], [10.124, 7.354, 23.949], [4.775, 2.57, 18.62], [2.513, 1.443, 14.626], [7.836, 8.522, 18.04], [8.372, 9.756, 21.937], [10.099, 8.486, 19.74], [6.321, 6.994, 16.574], [10.093, 0.48, 20.279], [1.322, 2.99, 18.25], [8.373, 7.03, 22.134], [3.183, 5.717, 20.137], [6.713, 8.278, 20.184], [2.922, 1.798, 18.82], [1.25, 0.454, 18.394], [6.852, 3.076, 19.701], [10.106, 1.764, 18.587], [6.624, 0.665, 22.425], [3.318, 1.084, 16.951], [1.313, 7.179, 15.284], [10.123, 9.794, 23.891], [1.375, 8.501, 23.521], [4.874, 9.752, 21.94], [1.375, 1.782, 22.134], [8.386, 9.54, 19.743], [1.267, 4.44, 19.786], [4.875, 4.504, 21.939], [6.625, 2.101, 23.951], [6.624, 9.792, 23.896], [4.874, 8.498, 23.524], [5.238, 10.462, 18.323], [8.374, 1.782, 22.134], [3.124, 0.665, 22.425], [3.048, 6.988, 18.507], [1.374, 7.031, 22.133], [4.897, 9.327, 19.915], [10.123, 5.916, 22.425], [4.875, 3.25, 23.523], [4.529, 3.434, 15.66], [4.86, 6.033, 14.525], [9.172, 2.988, 15.184], [5.218, 5.107, 16.111], [1.519, 4.122, 15.208], [8.205, 5.807, 18.363], [6.588, 5.632, 20.316], [0.296, 0.843, 16.012], [6.471, 8.857, 15.769], [1.861, 5.705, 10.031], [4.883, 7.788, 18.542], [6.308, 0.066, 14.656], [3.857, 7.765, 14.73], [1.197, 5.668, 16.225], [9.787, 5.291, 16.182], [6.424, 1.447, 18.491], [2.005, 8.651, 17.776], [3.163, 0.418, 20.274], [10.062, 3.124, 20.039], [7.823, 1.454, 14.894], [6.782, 7.016, 18.548], [7.112, 4.483, 15.993]]}, "structure_after_r2SCAN": {"cell_angstrom": [10.5, 10.5, 29.0], "elements": "O O Si O O O O O O Si Si Si Si O O Si O Si O O O Si Si O O Si O O Si O O O O Si O Si Si O O Si O O O O O O O O Si O O O Si O O O O Si Si Si Si O Si Si O O O O O Si O O Hf O O Hf O Hf Hf O O O Hf Hf O O Hf O Hf O Hf O O O Hf O Hf O O O O O Hf O O O O O O O O O O O O O O O O Hf O O Hf Hf O O O Hf O O Hf Hf O O O Hf O O Hf Hf O Hf Hf Hf O O O Ta O O O O Hg Hg O O Hg Ta O Ta O O O Hg Ta O", "tags": "1100100101001000111011101110101010011110011010010110010101100001001110102121212121212111222222121111122122221112111121111112112222112222122121221111111111111111111111", "positions_angstrom": [[0.189, 2.393, 12.77], [4.455, 8.624, 9.647], [0.344, 5.976, 5.975], [9.718, 9.804, 5.164], [4.513, 2.772, 10.521], [4.152, 6.838, 7.662], [7.251, 0.693, 5.048], [8.868, 4.034, 10.986], [0.529, 8.757, 7.282], [7.16, 10.349, 11.105], [0.458, 9.596, 8.655], [3.5, 6.407, 6.235], [5.495, 5.736, 11.438], [6.832, 5.11, 6.525], [0.654, 3.058, 7.707], [5.507, 4.121, 6.394], [6.988, 10.366, 9.505], [9.527, 8.427, 10.976], [8.015, 5.588, 8.96], [6.113, 8.684, 7.668], [1.179, 2.556, 10.193], [5.407, 3.655, 9.484], [8.359, 5.547, 10.565], [4.323, 5.068, 5.778], [0.394, 8.759, 11.81], [1.739, 9.524, 11.28], [5.208, 5.22, 9.914], [5.189, 3.599, 7.902], [0.296, 2.08, 8.952], [5.562, 2.706, 5.522], [4.815, 4.621, 12.379], [8.28, 10.356, 7.251], [7.691, 1.377, 11.486], [6.818, 10.139, 7.935], [4.544, 0.043, 5.132], [1.403, 2.146, 11.749], [4.218, 3.127, 12.112], [5.711, 9.821, 11.671], [9.672, 9.063, 9.482], [5.759, 1.071, 5.685], [3.595, 9.379, 7.282], [4.984, 7.221, 11.751], [6.902, 3.092, 9.674], [9.48, 6.137, 6.905], [2.602, 3.115, 12.235], [8.721, 3.647, 7.256], [3.735, 7.748, 5.273], [1.718, 9.324, 9.663], [0.486, 8.895, 5.648], [9.269, 1.962, 9.468], [9.347, 6.808, 10.895], [1.92, 6.02, 6.453], [4.563, 8.34, 8.086], [8.786, 3.751, 17.624], [1.916, 9.595, 5.204], [7.1, 5.802, 11.539], [0.292, 7.362, 5.079], [4.609, 8.694, 11.238], [8.601, 4.588, 16.211], [8.717, 0.44, 5.78], [3.476, 9.358, 5.654], [0.119, 4.393, 5.496], [10.071, 3.192, 6.491], [8.196, 2.609, 10.48], [9.642, 1.796, 5.778], [0.574, 0.648, 8.278], [3.139, 8.963, 11.876], [1.726, 0.565, 11.714], [4.816, 2.147, 13.222], [8.234, 5.179, 7.392], [8.247, 9.228, 11.595], [5.866, 0.78, 7.281], [6.566, 6.393, 22.323], [2.978, 3.757, 20.11], [4.818, 7.506, 22.032], [1.891, 10.795, 16.372], [6.565, 5.02, 23.795], [4.911, 4.676, 19.737], [1.319, 3.729, 23.423], [3.269, 6.278, 16.635], [3.068, 5.02, 23.794], [6.556, 0.847, 20.21], [8.318, 8.98, 23.419], [4.509, 1.723, 15.165], [1.32, 10.235, 21.836], [2.946, 8.79, 20.044], [8.386, 4.865, 19.673], [8.255, 1.164, 18.272], [3.066, 6.393, 22.32], [3.067, 10.27, 23.795], [10.067, 1.146, 22.319], [10.067, 5.023, 23.796], [3.068, 2.579, 23.85], [6.568, 7.829, 23.848], [1.311, 9.939, 19.718], [1.319, 4.984, 21.839], [0.672, 2.808, 14.672], [10.069, 6.057, 20.23], [3.542, 10.137, 15.233], [5.327, 5.666, 18.019], [6.16, 2.089, 16.561], [8.316, 4.984, 21.84], [8.318, 3.729, 23.422], [1.228, 6.269, 18.103], [10.068, 2.581, 23.847], [3.066, 7.829, 23.845], [4.818, 2.258, 22.032], [10.068, 7.832, 23.847], [4.74, 3.017, 18.564], [2.326, 1.715, 14.726], [7.857, 8.92, 17.974], [8.316, 10.234, 21.835], [10.058, 8.999, 19.738], [6.329, 7.413, 16.5], [10.038, 0.939, 20.14], [1.31, 3.484, 18.141], [8.317, 7.509, 22.031], [3.126, 6.165, 20.009], [6.654, 8.738, 20.081], [2.882, 2.279, 18.761], [1.248, 0.934, 18.324], [6.808, 3.534, 19.612], [10.076, 2.213, 18.353], [6.567, 1.144, 22.322], [3.318, 1.528, 16.931], [1.304, 7.591, 15.192], [10.067, 10.272, 23.788], [1.318, 8.979, 23.419], [4.817, 10.231, 21.838], [1.319, 2.261, 22.032], [8.316, 10.024, 19.658], [1.253, 4.901, 19.673], [4.818, 4.982, 21.837], [6.568, 2.579, 23.848], [6.568, 10.27, 23.794], [4.818, 8.977, 23.421], [5.208, 10.889, 18.244], [8.317, 2.26, 22.031], [3.067, 1.144, 22.323], [2.972, 7.455, 18.391], [1.317, 7.509, 22.03], [4.835, 9.75, 19.827], [10.066, 6.395, 22.323], [4.818, 3.728, 23.421], [4.501, 3.799, 15.55], [4.772, 6.442, 14.452], [9.09, 3.468, 15.026], [5.148, 5.468, 16.008], [1.48, 4.551, 15.022], [8.144, 6.213, 18.245], [6.526, 6.112, 20.192], [0.155, 1.506, 16.181], [6.533, 9.251, 15.696], [1.882, 5.717, 10.043], [4.828, 8.211, 18.441], [6.345, 0.447, 14.601], [3.905, 8.233, 14.714], [1.179, 6.076, 16.101], [9.756, 5.717, 16.088], [6.387, 1.903, 18.411], [1.966, 9.136, 17.702], [3.108, 0.844, 20.171], [10.017, 3.568, 19.893], [7.804, 1.879, 14.79], [6.719, 7.426, 18.478], [7.057, 4.922, 15.872]]}, "run_times": ["melt and quench of 2 cells with the learned potential PET-MAD, 64 runs (166 atoms): 2,967 to 5,848 s each on 4 vCPUs (AMD EPYC, Intel Xeon).", "r²SCAN relaxation, 120 runs (166 atoms): 178 to 1,209 s each on 16 vCPUs (AMD EPYC, Intel Xeon).", "HSE06 single point, 3 runs (166 atoms): 631 to 930 s each on 16 vCPUs (AMD EPYC, Intel Xeon)."]}